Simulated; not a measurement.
{"formula": "Cs2Mg3H8", "space_group": "C2/m", "property": "spin–orbit splittings at the band edges", "method": {"name": "r²SCAN with spin–orbit coupling", "program": "dft", "known_error": "In our tests on 11 semiconductors with no atom heavier than tellurium, r²SCAN's split-off energies were typically 5% under the measured ones (in Carrier and Wei, arXiv:cond-mat/0403409), while its gaps are usually too narrow, and its spin splittings have had only one test against measurement (Sakano et al., arXiv:1205.3005)."}, "notes": ["The bands, and so the gap, were made self-consistent with spin–orbit coupling, with no atom moved.", "The crystal has an inversion, which with time reversal keeps every level twofold, so no band's spins are split.", "Coordinates of k are in the reciprocal axes of the conventional cell.", "The remaining notes are on the crystal's structure and ground state.", "The gap in r²SCAN is typically 20 to 30% too narrow, by our tests."], "values": {"r²SCAN_gap_without_the_coupling_eV": 3.22, "r²SCAN_gap_with_the_coupling_eV": 3.22, "valence_top_at": "zone-boundary point k = (0.5, 0.5, −0.5)", "conduction_bottom_at": "Γ", "valence_spin_splitting_meV": 0, "valence_spin_splitting_coefficient_α_eV_Å": 0, "conduction_spin_splitting_meV": 0, "conduction_spin_splitting_coefficient_α_eV_Å": 0}, "structure": {"cell": {"a": 13.828, "b": 6.298, "c": 5.297, "beta": 108.91}, "sites": [["Cs", "4i", 0.2795, 0, 0.8269], ["Mg", "2a", 0, 0, 0], ["Mg", "4h", 0, 0.2574, 0.5], ["H", "4i", 0.0802, 0, 0.4003], ["H", "4i", 0.4077, 0, 0.4991], ["H", "8j", 0.0743, 0.2088, 0.8704]], "relaxed_in": "r²SCAN", "starting_structure": "a calculated one from the Alexandria database"}, "ground_state": {"method": "r²SCAN", "program": "dft", "energy_above_hull_meV_per_atom": 34, "magnetic_order": "none"}, "notes_on_the_results": {"notes": ["Without the coupling, neither edge is a threefold level that lies clear of the other bands, so no split-off energy is given."]}, "run_times": {"this_property": ["r²SCAN+SOC single point with band energies (13 atoms, 48 k-points, with a search for the band edges over many further k-points): 11 s on 16 vCPUs (Intel Xeon)."]}}